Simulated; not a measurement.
{"formula": "Ti4Ir3Zn", "space_group": "Fmmm", "property": "plasma frequency and Fermi velocity", "method": {"name": "r²SCAN", "program": "The DFT code and BoltzTraP2 26.3.1", "known_error": "In our tests on 28 metals, its plasma frequencies missed the measured ones by 13% in the median and were mostly too high, most of all in the magnets Fe and FeSn, at 1.7 and 2.6 times the measured."}, "notes": ["BoltzTraP2 interpolated the bands from 724 irreducible k-points. The sums over the Fermi surface are at 300 K, without spin–orbit coupling. The plasma frequency is Drude's, unscreened. All electrons are taken to have one mean free path λ, which isn't calculated. Correlations that make electrons heavier are left out."], "structure": {"cell": {"a": 5.899, "b": 6.953, "c": 11.623}, "sites": [["Ti", "16j", 0.25, 0.25, 0.1262], ["Ir", "4a", 0, 0, 0], ["Ir", "8i", 0, 0, 0.2549], ["Zn", "4b", 0, 0, 0.5]], "relaxed_in": "r²SCAN", "starting_structure": "a calculated one from the Alexandria database"}, "values": {"plasma_frequency_eV": 3.58, "rms_fermi_velocity_1e5_m_per_s": 2.99, "resistivity_times_mean_free_path_1e-16_ohm_m2": 12.5, "lowest_plasma_frequency_eV": 3.14, "highest_plasma_frequency_eV": 3.8, "resistivity_times_mean_free_path_along_best_axis_1e-16_ohm_m2": 10.9, "resistivity_times_mean_free_path_along_worst_axis_1e-16_ohm_m2": 16.5}, "ground_state": {"method": "r²SCAN", "program": "dft", "energy_above_hull_meV_per_atom": 37, "magnetic_order": "none"}, "notes_on_the_results": {"notes": ["The plasma frequency is 3.80 eV along b, 3.77 along a and 3.14 along c, with a root mean square of 3.58. On their own k-mesh, these sums have 0.82 states per eV and atom at the Fermi level.", "The resistivity times λ is 10.9 × 10⁻¹⁶ Ω m² along a, 11.4 along b and 16.5 along c, with a harmonic mean of 12.5."]}, "run_times": {"this_property": ["r²SCAN single point with band energies (8 atoms, 384 k-points, bands at 110 k-points): 25 s on 4 vCPUs (AMD EPYC).", "r²SCAN single point with band energies, 4 runs (8 atoms, 384 k-points): from 11 s (bands at 320 k-points) to 21 s (bands at 724 k-points) on 16 vCPUs, summing to 57 s.", "BoltzTraP2, band interpolation and Boltzmann transport, 3 runs (8 atoms): from 4 s (7 bands, 110 irreducible k-points) to 6 s (8 bands, 724 irreducible k-points) on 4 vCPUs (Intel Xeon), summing to 14 s.", "Together these used 18 vCPU-minutes."]}}